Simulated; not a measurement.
{"formula": "LaHgO2Br", "space_group": "P2_1/m", "property": "electric field gradients and quadrupole couplings", "method": {"name": "r²SCAN", "program": "dft", "known_error": "These runs use's own PAW data, which differ from the ground state's."}, "notes": ["The gradients are for atoms at rest. Vzz is the tensor's principal value of largest size. A coupling is the size of eQVzz/h, for the isotope's tabulated quadrupole moment Q (Stone, IAEA, INDC(NDS)-0833, 2021). A site's number counts its element's sites in the structure's order.", "Spin–orbit coupling is left out, which can move the gradients at and beside Hg. In our tests it moved some heavy elements' by next to nothing, and Bi's in Bi₂Se₃ by over half.", "We haven't compared a gradient at Hg with measurement, so the known error doesn't cover it.", "The remaining notes are on the crystal's structure and ground state.", "The gap in r²SCAN is typically 20 to 30% too narrow, by our tests."], "structure": {"cell": {"a": 6.765, "b": 3.847, "c": 7.946, "beta": 98.17}, "sites": [["La", "2e", 0.1278, 0.25, 0.2071], ["Hg", "2e", 0.3766, 0.25, 0.8456], ["O", "2e", 0.0872, 0.25, 0.8875], ["O", "2e", 0.6718, 0.25, 0.8431], ["Br", "2e", 0.7641, 0.25, 0.455]], "relaxed_in": "r²SCAN", "starting_structure": "a calculated one from the Alexandria database"}, "values": {"sites": {"La": {"Vzz_1e21_V_per_m2": -19.0, "asymmetry": 0.07, "isotope": "139La", "quadrupole_coupling_size_MHz": 94.9, "highest_NQR_line_MHz": 20.3}, "Hg": {"Vzz_1e21_V_per_m2": -62.8, "asymmetry": 0.16, "Vzz_axis": "towards a neighbouring O", "isotope": "201Hg", "quadrupole_coupling_size_MHz": 588, "highest_NQR_line_MHz": 295}, "O1": {"Vzz_1e21_V_per_m2": 10.6, "asymmetry": 0.03, "isotope": "17O", "quadrupole_coupling_size_MHz": 6.55, "highest_NQR_line_MHz": 1.97}, "O2": {"Vzz_1e21_V_per_m2": 12.4, "asymmetry": 0.2, "isotope": "17O", "quadrupole_coupling_size_MHz": 7.69, "highest_NQR_line_MHz": 2.29}, "Br": {"Vzz_1e21_V_per_m2": 9.8, "asymmetry": 0.36, "isotope": "79Br", "quadrupole_coupling_size_MHz": 73.2, "highest_NQR_line_MHz": 37.4}}}, "ground_state": {"method": "r²SCAN", "program": "dft", "energy_above_hull_meV_per_atom": 20, "magnetic_order": "none"}, "run_times": {"this_property": ["r²SCAN single point with electric field gradients (10 atoms, 200 k-points): 39 s on 4 vCPUs (Intel Xeon)."]}}